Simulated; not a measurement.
{"formula": "BiCuW2O8", "space_group": "P-1", "property": "point defect", "of": {"defect": "Sn on Bi's site"}, "method": {"name": "r²SCAN supercell at one k-point, searched from several starting structures in PBEsol, relaxed in VASP, given its energies by single points in our DFT code, corrected for its size, and set against HSE06's band edges", "program": "VASP 6.6.1 for the supercells' structures, with our DFT code for their energies, our DFT code for the band edges and the permittivity, and pydefect 0.10.1 for the correction", "known_error": "Twenty donors' levels were 0.15 eV from measured ones on average, but the seven deeper than 0.1 eV were 0.4 off and the worst 1.4; formation energies were 0.5 eV off for Schottky and Frenkel pairs, nearly all in halides, and a like calculation of neutral oxygen vacancies was 0.8 eV off. All those tests but the oxygen vacancies' had VASP's energies for the supercells, and not our DFT code's. The cells weren't relaxed again in our DFT code, which would usually change the energies only slightly."}, "notes": ["Charges from +3 to −1 were calculated, in a supercell of 60 atoms whose images lie 9.5 Å apart. There, at one mean-value k-point, away from Γ, VASP relaxed 15 defect structures with PBEsol, and then, with r²SCAN, the best at each charge that the defect held. A relaxation stops, often at its first step in the second functional, once it is predicted to gain under 4 meV more in the first or 8 meV in the second, and that gain is counted. One that runs out of steps may have up to 50 meV left. The size correction (after Kumagai and Oba) uses a static permittivity of 20 to 78 by axis.", "Only the nearest neighbours are listed, so longer bonds may be left out.", "The remaining notes are on the crystal's structure and ground state.", "A measured crystal that otherwise matches it is reported with a distortion to a lower symmetry, which the calculated one lacks.", "r²SCAN binds monovalent Cu in oxides too weakly against divalent Cu and the metal, by about 0.1 eV for each Cu atom in our test against measurement. So it makes Cu₂O unstable against CuO and Cu, though the real one is stable.", "r²SCAN puts Cu's and Ag's filled d levels too high, so such a compound's gap is typically 0.8 to 1.5 eV too narrow, and can close.", "With spin–orbit coupling a gap in r²SCAN is usually too narrow, so it needn't be nearer the real one than the gap without."], "caution": "Some of these results are doubtful; see the notes after them.", "values": {"host_band_gap_eV": 2.35, "stable_charges": [1, -1], "transition_levels": [{"charges": "+1/-1", "above_valence_band_eV": 1.02, "below_conduction_band_eV": 1.33}], "formation_energy_with_fermi_level_at_valence_band_top_eV": {"+1": 0.2, "-1": 2.25}, "formation_energy_with_fermi_level_in_mid_gap_eV": 1.07, "growth_for_these_energies": {"favours_the_defect": "most", "chemical_potentials_from_elements_at_0_K_eV": {"Sn": -2.52, "Bi": -1.39}, "in_equilibrium_with": ["the phases into which the crystal would decompose, in its place", "elemental Cu", "solid CuO from the Materials Project", "solid WO₃ from the Materials Project", "solid Bi₂W₂O₉ from the Materials Project", "solid SnO₂ from the Materials Project"]}}, "structure": {"cell": {"a": 5.01, "b": 6.052, "c": 6.161, "alpha": 109.45, "beta": 92.08, "gamma": 112.49}, "sites": [["Bi", "1a", 0, 0, 0], ["Cu", "1f", 0.5, 0, 0.5], ["W", "2i", 0.2443, 0.4767, 0.6667], ["O", "2i", 0.003, 0.254, 0.7759], ["O", "2i", 0.032, 0.6899, 0.6623], ["O", "2i", 0.4608, 0.2968, 0.5227], ["O", "2i", 0.4965, 0.7255, 0.9244]], "relaxed_in": "r²SCAN", "starting_structure": "a measured one from the Crystallography Open Database"}, "ground_state": {"method": "r²SCAN", "program": "our DFT code", "energy_above_hull_meV_per_atom": 28, "magnetic_order": "none"}, "notes_on_the_results": {"notes": ["Aligned by the mean electrostatic potential, HSE06's valence-band top lies 0.72 eV below r²SCAN's, and its conduction-band bottom 0.33 eV above r²SCAN's, whose gap is 1.29 eV with the supercell's settings. These values leave out spin–orbit coupling, which narrows the ground state's gap by 0.41 eV. Unless it is said below, a deep level stays put while those edges move, so its depth changes by that edge's shift.", "The formation energies and levels are from single points in our DFT code with r²SCAN, at the same k-point, on the structures that VASP relaxed: the perfect cell's and the defect's at charges of +3, +1, 0 and −1, and also as the trapped hole distorts it. The elements' energies are our DFT code's too, as the chemical potentials are. The structures, the spins, the orbitals that decide which states count and the relaxation that follows a capture are VASP's. So are r²SCAN's own gap and band edges above.", "The level (+1/−1) takes more than one electron at once (negative U), and there the charge 0 lies 0.41 eV higher with its hole self-trapped (and its self-interaction taken out).", "At a charge of −1, it has 6 O at 2.38 to 2.42 Å, where Bi had 6 O at 2.35 to 2.38 Å. At a charge of +1, it has 6 O at 2.07 to 2.18 Å, where Bi had 6 O at 2.35 to 2.38 Å.", "These energies put the crystal 28 meV per atom above its competing phases of other formulas, which is within the functional's error, so it is taken as level with them, which narrows the chemical potentials' range or fixes them.", "The following capture's numbers are only for information, and aren't settled, since one of its two states is never stable. At a charge of 0 the defect can capture an electron from the conduction-band bottom, which frees 1.74 eV. The atoms then move, by 7.9 amu^½ Å in mass-weighted distance, and give 0.49 eV to phonons, so the emission peaks at 1.25 eV. Of that relaxation, 0.26 eV is the correction for the cell's size, mostly for the ions' polarisation beyond it. The motion and its forces are only those within the cell. By the forces that set off that motion, the phonons' mean energy is 51 meV, and so the Huang–Rhys factor is 9.7. That makes the band 0.37 eV wide at half its height in the cold, and 0.43 eV at 300 K. The two states' parabolas cross 0.79 eV up, which is the classical barrier to capture without light. Any error in HSE06's gap passes into these energies. This capture is at the level (0/−1), 0.61 eV above the valence-band top and 1.74 eV below the conduction-band bottom. That isn't among the levels above, since the state at a charge of 0 misses being stable by 0.41 eV where it comes nearest. In that state the hole traps itself. 69% of its orbital is on one Cu. The Cu's 2 bonds to O, of 1.84 Å, lengthen by 0.06 Å. Farther out, two O at 2.51 to 2.59 Å move most, by 0.37 to 0.45 Å inwards.", "With the Fermi level at the valence-band top, the formation energy is 3.35 eV at a charge of +3 and 1.64 eV at 0. By these runs those charges are never stable, and in a larger cell the defect may not keep +3.", "O₂ is taken as no richer than at 1000 K and 1 bar, and all else is at 0 K. With the Fermi level less than 0.10 eV below the conduction-band bottom its energy is below zero, so it would form until it had pushed the Fermi level back.", "The remaining notes are on the crystal's structure and ground state.", "The crystal's relaxation began in space group P1 with 12 atoms in the primitive cell, and ended within 0.03 Å of the higher symmetry of space group P-1."]}, "run_times": {"this_property": ["Our DFT code, r²SCAN single point, 7 runs: from 11 s (12 atoms, 64 k-points) to 46 s (60 atoms, 1 k-point) on 4 vCPUs, summing to 3.2 min.", "Our DFT code, r²SCAN single point (12 atoms, 240 k-points): 10 s on 16 vCPUs (AMD EPYC).", "Our DFT code, HSE06 single point with band energies (12 atoms, 120 k-points, bands at 5 k-points): 4.8 min on 16 vCPUs (AMD EPYC).", "Our DFT code, r²SCAN single point with band energies (12 atoms, 120 k-points, bands at 4 k-points): 25 s on 4 vCPUs (AMD EPYC).", "Our DFT code, r²SCAN DFPT Γ-point phonons, permittivity and Born charges with their ground state (12 atoms, 150 k-points, further k-points of its own for the field's response): 81 s on 16 vCPUs (AMD EPYC).", "pydefect, finite-size charge corrections, 19 runs: 2 to 5 s each on 4 vCPUs, summing to 53 s.", "Our DFT code, r²SCAN single point with band energies (12 atoms, 120 k-points, bands at 15 k-points): 33 s on 4 vCPUs (Intel Xeon).", "Its runs, timed or not, include those on the perfect crystal, and any on an element, but not those behind its hull of competing phases."]}}